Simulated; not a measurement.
{"material": "amorphous Ge₅₇Ba₄₃ oxide", "family": "optical oxide films and glasses", "design": {"base": "Ge", "second": "Ba", "second_percent": 43, "third": null, "third_percent": 0, "fourth": null, "fourth_percent": 0}, "nominal_atomic_percent": {"Ba": 16.73, "Ge": 22.18, "O": 61.09}, "method": "One cell of this glass, which learned potentials quenched from the melt and DFT then relaxed. One cell's values scatter about the glass's. Springs kept the hot anions from pairing. So fast a quench leaves more disorder than a real glass has, and the composition may really crystallise or unmix. VASP then calculated the cells in r²SCAN+rVV10 at one k-point, without spin. A cell counts as relaxed if no force is over 0.15 eV/Å. A learned potential proposes how the ions follow a strain or a field, and directions in which it slides are pinned. That can leave one cell's modulus a fifth too high. The moduli are Voigt's averages, an upper bound. Neighbours are counted within 1.32 times the cation's usual distance to its three nearest anions, and their means are over the cations. The mean bond length averages each kind of bond's median. The formation energy is from the elements' crystals and molecules, whose runs had their own cutoff and k-meshes, with no correction. The electrons' responses are plain r²SCAN's. The spectrum is of independent electrons on a finer mesh, with the empty bands raised by HSE06's shift. Tauc's line is fitted where α is 30,000 to 200,000 per cm, and no gap is given where it ends well below the cells' lowest transitions. The index is at 633 nm, from ε∞ in a finite field, with that spectrum's dispersion.", "check_against_measurements": {"summary": "Against measurements on dense films and bulk glasses of oxides and oxynitrides, this method's mean error, and its root-mean-square error in a change, were: density 1% low and 5% (45 cases); Young's modulus 18% low and 21% (29 cases); index 1% high and 3% (34 cases); dielectric constant κ 3% low and 37% (76 cases); Tauc gap 13% low and 23% (31 cases, and 1 with no value). Over amorphous materials of all sorts, they were 1% high and 2% for 50 bond lengths, and 1% high and 13% for 53 coordination numbers. No formation energy or thermal conductivity was compared.", "properties": {"density": {"bar": "met", "least_change_taken_as_resolved": "12%"}, "Young's modulus": {"bar": "missed, with an error in a change of 21% (23% among films), against a bar of 11% and 64% for predicting no change", "least_change_taken_as_resolved": "26%"}, "refractive index": {"bar": "missed, with an error in a change of 4.1% among films, against a bar of 3.5% and 19% for predicting no change", "least_change_taken_as_resolved": "7%"}, "dielectric constant κ": {"bar": "missed, with an error in a change of 37% (45% among films), against a bar of 15% and 90% for predicting no change", "least_change_taken_as_resolved": "57%"}, "Tauc gap": {"bar": "missed, with an error in a change of 23%, against a bar of 9% and 39% for predicting no change", "least_change_taken_as_resolved": "26%"}, "mean bond length": {"bar": "missed, with an error in a change of 2.7% among films, against a bar of 2% and 22% for predicting no change", "least_change_taken_as_resolved": "4%"}, "mean coordination number": {"bar": "missed, with an error in a change of 13% (15% among films), against a bar of 10% and 69% for predicting no change", "least_change_taken_as_resolved": "17%"}}}, "atoms_in_the_cell": {"Ba": 17, "Ge": 22, "O": 61}, "density_g_per_cm3": 4.814, "youngs_modulus_gpa": 49.305, "mean_coordination": 5.385, "mean_bond_length_angstrom": 2.348, "formation_energy_ev_per_atom": -2.371, "static_dielectric_constant": 11.113, "refractive_index": 1.761, "tauc_gap_ev": 4.421, "bulk_modulus_gpa": 45.491, "shear_modulus_gpa": 18.685, "electronic_dielectric_constant": 3.03, "hse06_gap_between_levels_at_gamma_ev": 4.44, "failures": [], "structure_from_the_learned_potential": {"cubic_cell_side_angstrom": 11.95, "positions_angstrom": {"Ba": [[6.418, 2.773, 1.971], [5.145, 5.338, 9.327], [5.985, 11.432, 10.331], [11.421, 2.564, 0.893], [3.71, 9.968, 7.132], [0.457, 7.209, 1.613], [4.927, 10.687, 2.336], [9.877, 11.95, 9.558], [1.956, 11.231, 10.953], [8.117, 7.552, 8.298], [6.368, 1.461, 6.009], [3.422, 3.511, 4.832], [8.441, 6.029, 11.882], [0.525, 6.721, 6.221], [0.843, 1.865, 7.451], [0.763, 11.031, 3.893], [8.369, 8.518, 4.091]], "Ge": [[8.834, 4.135, 6.911], [11.101, 3.211, 4.591], [3.958, 2.012, 8.592], [6.732, 5.177, 4.67], [2.942, 8.361, 4.188], [9.318, 0.733, 3.561], [1.839, 4.694, 9.632], [8.062, 11.279, 1.269], [3.091, 4.161, 0.557], [0.186, 9.934, 7.624], [10.856, 10.617, 0.412], [10.006, 11.4, 6.122], [5.338, 7.919, 11.59], [9.78, 5.725, 3.464], [11.425, 8.182, 10.153], [10.679, 4.026, 9.449], [7.423, 10.558, 7.431], [4.865, 6.74, 6.326], [7.308, 2.796, 9.365], [2.52, 7.647, 10.067], [2.795, 1.388, 2.357], [4.539, 6.328, 2.207]], "O": [[5.752, 6.878, 1.054], [0.563, 11.313, 8.582], [10.801, 4.283, 3.173], [2.986, 5.575, 1.675], [6.088, 6.824, 4.999], [3.614, 1.777, 6.912], [4.022, 7.892, 2.846], [11.43, 9.801, 10.828], [9.678, 3.294, 5.632], [1.744, 1.487, 3.719], [1.321, 7.878, 3.862], [9.1, 10.564, 11.946], [9.776, 4.949, 8.165], [10.805, 1.718, 3.645], [7.638, 9.292, 6.294], [4.425, 5.114, 6.655], [9.672, 11.111, 4.39], [3.621, 0.665, 9.599], [2.483, 6.219, 8.984], [5.34, 7.641, 7.712], [7.536, 10.094, 2.394], [7.775, 1.342, 3.86], [11.382, 0.443, 6.058], [5.582, 2.661, 8.791], [11.51, 9.772, 1.751], [7.778, 5.363, 6.273], [10.444, 4.334, 11.122], [6.694, 0.274, 0.815], [5.227, 5.101, 3.189], [4.432, 1.658, 2.917], [1.75, 4.598, 11.373], [3.354, 7.506, 5.69], [10.809, 2.35, 9.084], [2.765, 9.192, 9.427], [2.656, 11.852, 1.47], [8.527, 11.948, 6.902], [11.934, 8.332, 8.468], [3.789, 7.085, 11.149], [4.997, 9.563, 11.917], [6.213, 3.558, 4.818], [7.978, 2.822, 7.692], [0.556, 3.691, 5.44], [1.174, 9.516, 6.289], [5.864, 11.318, 7.528], [7.935, 10.127, 9.028], [2.226, 2.798, 1.309], [7.779, 1.378, 10.167], [0.956, 7.501, 10.937], [10.417, 9.952, 7.041], [9.425, 0.383, 1.839], [2.871, 3.415, 9.041], [4.668, 3.913, 0.002], [7.439, 4.349, 10.077], [9.951, 6.656, 2.015], [10.281, 6.585, 4.871], [6.571, 7.4, 10.498], [9.981, 7.326, 10.328], [3.292, 10.042, 4.362], [0.326, 4.642, 8.804], [8.02, 5.352, 3.414], [11.519, 0.219, 11.899]]}}, "structure_relaxed_by_dft": {"cubic_cell_side_angstrom": 11.919, "positions_angstrom": {"Ba": [[6.412, 2.795, 2.026], [5.134, 5.298, 9.323], [5.949, 11.474, 10.317], [11.431, 2.57, 0.841], [3.703, 9.947, 7.152], [0.442, 7.22, 1.632], [4.905, 10.656, 2.342], [9.875, 11.901, 9.527], [1.938, 11.201, 10.944], [8.076, 7.528, 8.267], [6.304, 1.424, 5.931], [3.397, 3.565, 4.829], [8.414, 5.971, 11.85], [0.506, 6.645, 6.234], [0.866, 1.858, 7.398], [0.766, 10.989, 3.917], [8.381, 8.516, 4.086]], "Ge": [[8.814, 4.119, 6.834], [11.111, 3.22, 4.534], [3.949, 1.988, 8.532], [6.699, 5.18, 4.64], [2.918, 8.342, 4.211], [9.338, 0.736, 3.535], [1.832, 4.665, 9.598], [8.033, 11.262, 1.265], [3.076, 4.127, 0.583], [0.188, 9.89, 7.614], [10.82, 10.593, 0.426], [9.967, 11.377, 6.108], [5.343, 7.911, 11.555], [9.743, 5.713, 3.428], [11.382, 8.119, 10.135], [10.642, 4.021, 9.396], [7.375, 10.552, 7.43], [4.862, 6.728, 6.328], [7.318, 2.779, 9.286], [2.507, 7.611, 10.057], [2.789, 1.373, 2.449], [4.506, 6.333, 2.194]], "O": [[5.75, 6.881, 1.069], [0.553, 11.282, 8.568], [10.786, 4.285, 3.104], [2.954, 5.571, 1.662], [6.07, 6.839, 4.982], [3.613, 1.777, 6.845], [3.963, 7.891, 2.824], [11.41, 9.73, 10.832], [9.671, 3.28, 5.557], [1.765, 1.479, 3.84], [1.29, 7.874, 3.877], [9.061, 10.511, 11.917], [9.761, 4.938, 8.09], [10.834, 1.717, 3.588], [7.562, 9.303, 6.26], [4.481, 5.085, 6.676], [9.666, 11.073, 4.366], [3.564, 0.642, 9.53], [2.504, 6.188, 8.963], [5.308, 7.657, 7.712], [7.5, 10.101, 2.421], [7.792, 1.35, 3.835], [11.33, 0.474, 6.036], [5.571, 2.614, 8.792], [11.491, 9.765, 1.774], [7.759, 5.366, 6.221], [10.407, 4.319, 11.079], [6.679, 0.318, 0.819], [5.19, 5.106, 3.192], [4.443, 1.629, 2.98], [1.727, 4.487, 11.341], [3.317, 7.418, 5.681], [10.808, 2.339, 9.043], [2.717, 9.165, 9.415], [2.603, 11.818, 1.536], [8.489, 0.013, 6.886], [11.895, 8.282, 8.446], [3.78, 7.07, 11.148], [4.999, 9.561, 11.879], [6.204, 3.546, 4.789], [7.946, 2.797, 7.596], [0.575, 3.758, 5.405], [1.19, 9.495, 6.281], [5.823, 11.334, 7.541], [7.894, 10.103, 9.023], [2.224, 2.799, 1.412], [7.802, 1.376, 10.113], [0.941, 7.409, 10.915], [10.385, 9.916, 7.013], [9.433, 0.372, 1.814], [2.872, 3.402, 8.983], [4.658, 3.885, 0.018], [7.457, 4.351, 9.971], [9.902, 6.692, 2.003], [10.248, 6.539, 4.86], [6.565, 7.364, 10.463], [9.929, 7.266, 10.282], [3.322, 10.015, 4.407], [0.321, 4.657, 8.763], [7.988, 5.311, 3.365], [11.493, 0.214, 11.836]]}}, "run_times": ["melt and quench on the learned potential PET-MAD-S 1.6 (with VASP's single points, to correct its pressure), 6 runs (98 to 100 atoms): 4,202 to 5,650 s each on 4 vCPUs (Intel Xeon).", "r²SCAN+rVV10 relaxation in VASP, 6 runs (98 to 100 atoms): 1,059 to 5,626 s each on 16 vCPUs (AMD EPYC, Intel Xeon).", "r²SCAN response to a field in VASP, 4 runs (98 to 100 atoms): 2,624 to 6,535 s each on 16 vCPUs (AMD EPYC).", "r²SCAN+rVV10 force constants in VASP, 4 runs (98 to 100 atoms): 1,266 to 2,988 s each on 16 vCPUs (AMD EPYC).", "r²SCAN+rVV10 elastic constants in VASP, 6 runs (98 to 100 atoms): 2,874 to 3,880 s each on 16 vCPUs (AMD EPYC).", "HSE06 levels in VASP, 4 runs (98 to 100 atoms): 425 to 601 s each on 16 vCPUs (AMD EPYC).", "r²SCAN optical spectrum in VASP, 4 runs (98 to 100 atoms): 1,434 to 1,876 s each on 16 vCPUs (AMD EPYC)."]}